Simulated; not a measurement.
{"formula": "Pu2SeS2", "space_group": "Immm", "property": "band gap", "method": {"name": "HSE06, without phonons or spin–orbit coupling", "program": "dft", "known_error": "We have no test on such magnets, and in our tests on four magnetic dioxides of actinides HSE06 missed the measured gap by 0.3 eV on average."}, "notes": ["Whether the gap is direct is judged in the zone of the magnetic cell, which is twice as large as the crystal's primitive cell and folds its bands.", "Spin–orbit coupling, which is left out, splits a partly filled f shell, and may change this gap markedly.", "The remaining notes are on the crystal's structure and ground state.", "A partly filled 5f shell has several states in r²SCAN, and a calculation can end in one that is up to 0.1 eV per atom above the lowest, with another gap and another ranking of the magnetic orders.", "r²SCAN puts the filled 5f levels of plutonium too high and the empty ones too low, so the real gap may be much wider than r²SCAN's.", "r²SCAN+rVV10 can choose the wrong magnetic order, or give one to a crystal that really has none."], "caution": "Some of these results are doubtful; see the notes after them.", "structure": {"cell": {"a": 4.153, "b": 5.454, "c": 13.13}, "sites": [["Pu", "4i", 0, 0, 0.1576], ["Se", "2b", 0, 0.5, 0.5], ["S", "4j", 0.5, 0, 0.2978]], "relaxed_in": "r²SCAN+rVV10", "starting_structure": "a calculated one from the Alexandria database"}, "values": {"band_gap_eV": 1.96, "gap_type": "indirect, but nearly direct", "least_direct_gap_eV": 1.98, "band_gap_with_spin_orbit_eV": null}, "ground_state": {"method": "r²SCAN+rVV10", "program": "dft", "energy_above_hull_meV_per_atom": 105, "band_gap_eV": 0.77, "band_gap_with_spin_orbit_eV": 0.55, "magnetic_order": "antiferromagnetic", "kind_of_order_is_decided_in_this_method": false}, "notes_on_the_results": {"notes": ["HSE06's state is the lower of two that were found with the d or f orbitals filled differently, by 12 meV per atom.", "HSE06 with spin–orbit coupling isn't set up here for magnets. The change that the coupling makes in r²SCAN+rVV10 would leave a gap of 1.74 eV, but what it does to this partly filled shell there needn't hold in HSE06.", "The remaining notes are on the crystal's structure and ground state.", "The ground state's moments on plutonium are the spins alone, without the orbital moments that spin–orbit coupling brings. The real moments on plutonium, and their order, may be quite different, or they may vanish.", "In its magnetic order, a distortion strains the crystal by up to 0.3%, which is averaged out in the structure that is given."]}, "run_times": {"this_property": ["HSE06 single point with band energies, 2 runs (10 atoms, 3×3×3 k-mesh, bands at 8 k-points, spin-polarised): 8.3 to 13 min each on 16 vCPUs (Intel Xeon).", "PBEsol+U single point, 2 runs (10 atoms, 12 k-points, spin-polarised): 14 to 30 s each on 4 vCPUs (Intel Xeon).", "PBEsol+U search for the lowest filling of the orbitals (10 atoms, 12 k-points, spin-polarised, light settings): 61 s on 4 vCPUs (Intel Xeon).", "Together these used 5.7 vCPU-hours."]}}